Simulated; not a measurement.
{"formula": "YCu2Zn4", "space_group": "I4/mmm", "property": "electric field gradients and quadrupole couplings", "method": {"name": "r²SCAN", "program": "dft", "known_error": "In our tests on 74 crystals, 83 quadrupole couplings of various elements lay typically 10% from the measured ones, and within 25% four times in five, though small ones can be far off."}, "notes": ["The gradients are for atoms at rest. Vzz is the tensor's principal value of largest size. A coupling is the size of eQVzz/h, for the isotope's tabulated quadrupole moment Q (Stone, IAEA, INDC(NDS)-0833, 2021)."], "caution": "Some of these results are doubtful; see the notes after them.", "values": {"sites": {"Y": {"Vzz_1e21_V_per_m2": 0.1, "asymmetry": 0.0}, "Cu": {"Vzz_1e21_V_per_m2": -2.65, "asymmetry": 0.0, "Vzz_axis": "along c (towards a neighbouring Cu)", "isotope": "63Cu", "quadrupole_coupling_size_MHz": 14.1, "highest_NQR_line_MHz": 7.05}, "Zn": {"Vzz_1e21_V_per_m2": 2.8, "asymmetry": 0.5, "isotope": "67Zn", "quadrupole_coupling_size_MHz": 8.27, "highest_NQR_line_MHz": 2.37}}}, "structure": {"cell": {"a": 6.501, "c": 5}, "sites": [["Y", "2a", 0, 0, 0], ["Cu", "4d", 0, 0.5, 0.25], ["Zn", "8h", 0.3072, 0.3072, 0]], "relaxed_in": "r²SCAN", "starting_structure": "a calculated one from the Alexandria database"}, "ground_state": {"method": "r²SCAN", "program": "dft", "energy_above_hull_meV_per_atom": 65, "magnetic_order": "none"}, "notes_on_the_results": {"notes": ["By Löwdin's projections, Cu's d orbitals hold 9.80 electrons, and dxy + dx²−y² − (dxz + dyz)/2 − dz² is −0.01, with z along the axis of Vzz. These counts move charge from anions to cations, so they compare only between sites with like neighbours, and to about 0.03 electron. A positive imbalance makes Vzz more positive, but uneven p orbitals, which aren't counted, often outweigh it.", "At Y and Zn, a coarser mesh of k-points may change the gradient by up to a quarter, or by 0.04 × 10²¹ V/m² where it is small."]}, "run_times": {"this_property": ["r²SCAN single point with electric field gradients (7 atoms, 16×16×16 k-mesh): 13 s on 16 vCPUs (AMD EPYC).", "r²SCAN single point with electric field gradients (7 atoms, 13×13×13 k-mesh): 27 s on 4 vCPUs (AMD EPYC).", "r²SCAN single point (7 atoms, 864 k-points): 19 s on 4 vCPUs (AMD EPYC).", "Together these used 6.5 vCPU-minutes."]}}